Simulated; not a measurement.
{"formula": "LuCo3B2", "space_group": "P6/mmm", "property": "surface energy and work function", "of": {"face": "(0 0 0 1)", "terminations": ["LuB2, with 3 Co at 1.47 Å beneath it as cut", "3 Co, with LuB2 at 1.46 Å beneath it as cut"]}, "method": {"name": "r²SCAN on a slab", "program": "dft", "known_error": "In our r²SCAN tests on four faces of Fe and Ni, work functions were 0.25 to 1.0 eV too low, and Fe's mean surface energy matched measurement; other magnets' are untested."}, "notes": ["The slab was started in the crystal's magnetic order, and no other was tried at the face.", "The surface stress is rough: in our test on one face of a metal, it went from 0.8 to 1.9 N/m with the mesh and the thickness.", "The moments are sizes, for each element's outermost atoms, however deep those lie. Each is within a sphere whose radius is about 0.4 of its atom's shortest bond, so a change in that bond at the face changes the value by that alone.", "The cut breaks 28.0 Co–B (2.05 Å), 28.0 Lu–Co (2.89 Å) and 4.7 Lu–Lu (2.93 Å) bonds per nm², for the two new faces together.", "The slab's two sides differ, so its energy and stress are their means, and any pair of numbers is in the order of the terminations.", "The slab is bare and stoichiometric. A learned potential (PET-OMat) chose its cut and starting positions, from which r²SCAN relaxed it, with its middle held. A reconstruction may have been missed, and no other thickness was tried.", "The remaining notes are on the crystal's structure and ground state.", "r²SCAN puts the magnetic metals Cr, Fe and Co too low in energy beside many of their compounds, so one that has been made can seem unstable, most of all where that element is among its competing phases.", "r²SCAN can give a metal moments that are too large, or that the real one lacks, and can choose the wrong order."], "caution": "Some of these results are doubtful; see the notes after them.", "values": {"mean_surface_energy_J_per_m2": 2.87, "work_function_eV": [3.35, 4.61], "mean_tensile_surface_stress_averaged_over_directions_N_per_m": 2.2, "outer_atoms_move_out_from_slab_middle_A": [{"Lu": 0.16, "B": -0.11}, {"Co": -0.1}], "moment_within_spheres_of_topmost_atoms_μB": [{"Co": 0.22}, {"Co": 1.16}], "their_moment_within_spheres_in_the_crystal_μB": [{"Co": 0.5}, {"Co": 0.5}]}, "structure": {"cell": {"a": 4.972, "c": 2.929}, "sites": [["Lu", "1a", 0, 0, 0], ["Co", "3g", 0.5, 0, 0.5], ["B", "2c", "1/3", "2/3", 0]], "relaxed_in": "r²SCAN", "starting_structure": "a measured one from the Crystallography Open Database", "slab": {"atoms": 24, "thickness_A": 11.7, "surface_cell": {"a": 4.97, "b": 4.97, "gamma": 120.0}}}, "ground_state": {"method": "r²SCAN", "program": "dft", "energy_above_hull_meV_per_atom": 7, "magnetic_order": "ferrimagnetic", "kind_of_order_is_decided_in_this_method": false}, "notes_on_the_results": {"notes": ["Another cut of this face, which the learned potential puts about as low or lower, wasn't calculated to the end or failed a check."]}, "run_times": {"this_property": ["The learned potential PET-OMat, first guess at the structure, which DFT may not use (6 atoms): 10 s on 4 vCPUs (Intel Xeon).", "The learned potential PET-OMat, screening and relaxations of candidate slabs, 3 runs (at most 96 atoms): from 49 s (1 face) to 2.7 min (11 faces) on 16 vCPUs (Intel Xeon), summing to 4.4 min.", "r²SCAN relaxation in a fixed cell, 5 runs (spin-polarised, cell with vacuum): from 70 s (24 atoms, 64 k-points, 5 steps) to 8.8 min (60 atoms, 35 k-points, 8 steps) on 16 vCPUs (Intel Xeon), summing to 27 min.", "r²SCAN single point, 10 runs (spin-polarised): from 15 s (6 atoms, 2,783 k-points) to 9.8 min (60 atoms, 60 k-points, cell with vacuum) on 16 vCPUs, summing to 33 min.", "Together these used 17 vCPU-hours.", "These runs were for 5 cuts of its faces together."]}}